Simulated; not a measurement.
{"formula": "CsHSeO3", "space_group": "P-1", "property": "relaxed structure and formation energy", "method": {"name": "r²SCAN", "program": "dft", "known_error": "On oxides and halides in our tests, it missed measured formation enthalpies by 0.07 eV per atom and volumes by 1% on average. Its competing phases and elements may have used any of our builds. Put on one zero, their energies agreed within 0.13 meV per atom in nine of ten, but about one magnetic run in fifty ended in another state."}, "notes": ["A learned potential took the relaxation's first steps, and DFT finished it. No distortion of lower symmetry was looked for, except any that an order of spins or orbitals brings, so the crystal may be unstable against one.", "The hull is built from a list of measured and predicted phases of these elements, in the same method. Most of those were relaxed by a learned potential and then loosely by DFT, which in a few left the potential's cell as it was.", "A label such as O1 counts that element's sites, in the structure's order.", "The formation energy is relative to bcc Cs, H₂ molecules, trigonal Se and O₂ molecules.", "Our list of phases has no other structure of this formula, so none was compared.", "The gap in r²SCAN is typically 20 to 30% too narrow, by our tests."], "values": {"formation_energy_eV_per_atom": -1.287, "energy_above_hull_meV_per_atom": 0, "cohesive_energy_eV_per_atom": 3.63, "band_gap_eV": 4.73, "gap_is_direct": false, "least_direct_gap_eV": 4.89, "density_g_per_cm3": 4.03, "volume_Å3_per_atom": 17.93, "magnetic_order": "none", "dimensions_of_bonding": 3, "is_polar": false, "nearest_neighbours_Å": {"H–O": 1.0, "Se–O": 1.66, "Cs–O": 3.07}, "neighbours": {"Cs": "9 O (8 at 3.07 to 3.28 and 1 at 3.74 Å) and 4 Se (1 at 3.91, 1 at 3.95 and 2 at 4.04 Å) [1 more O at 4.22 Å]", "H": "1 O at 1.00 Å, facing 1 O at 1.73 Å (O–H···O 168°)", "Se": "3 O (1 at 1.66, 1 at 1.68 and 1 at 1.81 Å) and 4 Cs (1 at 3.91, 1 at 3.95 and 2 at 4.04 Å)", "O1": "1 Se at 1.68 Å and 3 Cs (1 at 3.13, 1 at 3.19 and 1 at 3.28 Å)", "O2": "1 H at 1.00 Å, 1 Se at 1.81 Å and 3 Cs (2 at 3.28 and 1 at 3.74 Å)", "O3": "1 Se at 1.66 Å and 3 Cs (1 at 3.07, 1 at 3.15 and 1 at 3.22 Å)"}, "shortest_distances_of_other_pairs_Å": {"Cs–Cs": 3.94}, "lowest_mixture_of_other_formulas": [{"formula": "Cs2Se2O5", "space_group": "Pbca", "share_of_atoms": 0.75, "formation_energy_eV_per_atom": -1.366, "structure_is_by_analogy": true}, {"formula": "H2O", "space_group": "Cmc2_1", "share_of_atoms": 0.25, "formation_energy_eV_per_atom": -1.045, "structure_is_from": "the Materials Project"}], "energy_above_that_mixture_meV_per_atom": -1}, "structure": {"cell": {"a": 5.558, "b": 6.149, "c": 7.099, "alpha": 110.33, "beta": 107.21, "gamma": 91.26}, "sites": [["Cs", "2i", 0.136, 0.3601, 0.2644], ["H", "2i", 0.2646, 0.9073, 0.4609], ["Se", "2i", 0.4437, 0.173, 0.8136], ["O", "2i", 0.2624, 0.8508, 0.2044], ["O", "2i", 0.2679, 0.9053, 0.6017], ["O", "2i", 0.3457, 0.3817, 0.7237]], "relaxed_in": "r²SCAN", "before_relaxation": {"source": "a calculated one from the Open Quantum Materials Database", "space_group": "P-1", "cell": {"a": 5.514, "b": 6.065, "c": 6.93, "alpha": 110.04, "beta": 106.88, "gamma": 91.5}, "sites": [["Cs", "2i", 0.1333, 0.3567, 0.2621], ["H", "2i", 0.2609, 0.9019, 0.453], ["Se", "2i", 0.4457, 0.1758, 0.8186], ["O", "2i", 0.2547, 0.8509, 0.2046], ["O", "2i", 0.2639, 0.9039, 0.6019], ["O", "2i", 0.3495, 0.3937, 0.728]]}}, "notes_on_the_results": {"notes": ["The relaxed crystal is itself among the listed phases, one from OQMD.", "No moments survive from a start with parallel spins.", "The band gap is indirect, from the zone-boundary point k = (0, 0.5, 0) to a point near k = (0.32, 0.07, −0.01). The least direct gap lies at a point near k = (0.2, 0.14, −0.02). Here k is in the reciprocal axes of the conventional cell."]}, "run_times": {"relaxation_and_ground_state": ["The learned potential PET-MAD, first guess at the structure, which DFT may not use (12 atoms): 14 s on 4 vCPUs (Intel Xeon).", "r²SCAN single point (12 atoms, 48 k-points, spin-polarised): 31 s on 4 vCPUs (Intel Xeon).", "r²SCAN single point (12 atoms, 180 k-points): 6 s on 16 vCPUs (Intel Xeon).", "r²SCAN relaxation (12 atoms, 48 k-points, 8 steps): 8 s on 16 vCPUs (AMD EPYC).", "r²SCAN single point with band energies (12 atoms, 48 k-points, bands at 149 k-points): 10 s on 16 vCPUs (Intel Xeon).", "r²SCAN single point with band energies, 2 runs (12 atoms, 48 k-points): 16 s (bands at 15 k-points) and 18 s (bands at 30 k-points) on 4 vCPUs (Intel Xeon).", "Together these used 12 vCPU-minutes."]}}